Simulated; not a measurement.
{"formula": "BaLaBr5", "space_group": "C2/c", "property": "effective masses", "method": {"name": "r²SCAN+rVV10 without spin–orbit coupling or phonons, as the bare bands' conductivity masses, averaged over each edge's carriers at 300 K", "program": "The DFT code and BoltzTraP2 26.3.1"}, "notes": ["A carrier's mass is the harmonic mean over directions.", "The distance to the next band is the least at one k-point, among the states within 0.1 eV of the edge.", "A density-of-states mass gives the effective density of states at 300 K, and can lie under the conductivity mass where a band isn't parabolic.", "Values are capped at 50 mₑ. A heavier mass is only rough, and the interpolation's noise can make it far too light.", "Coordinates of k are in the reciprocal axes of the conventional cell.", "The remaining notes are on the crystal's structure and ground state.", "The gap of a halide in r²SCAN+rVV10 is typically 25 to 35% too narrow, by our tests."], "caution": "Some of these results are doubtful; see the notes after them.", "values": {"electron_mass_mₑ": "over 50", "electron_masses_by_direction_mₑ": {"at 23° from a": "over 50", "at 14° from [101]": "over 50", "along b": "over 50"}, "electron_density_of_states_mass_mₑ": 29, "effective_density_of_conduction_states_at_300_K_per_cm3": 4e+21, "conduction_bottom_at": "near k = (0.12, 0.01, −0.37)", "distance_to_the_next_conduction_band_eV": 0.0, "hole_mass_mₑ": 1.2, "hole_masses_by_direction_mₑ": {"at 10° from a": 0.7, "at 10° from the normal to the ab plane": 1.4, "along b": 3.2}, "hole_density_of_states_mass_mₑ": 1.2, "effective_density_of_valence_states_at_300_K_per_cm3": 3.4e+19, "valence_top_at": "Γ", "distance_to_the_next_valence_band_eV": 0.25}, "structure": {"cell": {"a": 5.898, "b": 20.629, "c": 7.306, "beta": 93.13}, "sites": [["Ba", "4e", 0, 0.174, 0.25], ["La", "4e", 0, 0.4209, 0.25], ["Br", "4e", 0, 0.8683, 0.25], ["Br", "8f", 0.0053, 0.3066, 0.991], ["Br", "8f", 0.25, 0.4645, 0.6047]], "relaxed_in": "r²SCAN+rVV10", "starting_structure": "a calculated one from the Alexandria database"}, "ground_state": {"method": "r²SCAN+rVV10", "program": "dft", "energy_above_hull_meV_per_atom": 13, "magnetic_order": "none"}, "notes_on_the_results": {"notes": ["Electrons, whose edge lies at a point near k = (0.12, 0.01, −0.37): 57 mₑ at 23° from a, 69 at 14° from [101] and 120 along b, with a harmonic mean of 75. Their density-of-states mass, with all bands and valleys, is 29.3 mₑ. At the edge's own wavevector, the next band lies 0.03 eV higher. Among the states within 0.1 eV of the edge, that vertical distance falls to zero."], "on_the_method": {"known_error": "We have no test on bands as narrow as its electrons', whose masses depend strongly on the functional, and whose real carriers often hop as small polarons, while in our tests the holes' masses of nine semiconductors were 13% off HSE06's."}}, "run_times": {"this_property": ["r²SCAN+rVV10 single point with band energies, 5 runs (14 atoms, 24 k-points): from 8 s (bands at 199 k-points) to 42 s (bands at 233 k-points) on 16 vCPUs, summing to 1.7 min.", "r²SCAN+rVV10 single point with band energies (14 atoms, 24 k-points, bands at 1 k-point): 11 s on 4 vCPUs (Intel Xeon).", "BoltzTraP2, band interpolation and Boltzmann transport (14 atoms, 20 bands, 438 irreducible k-points): 7 s on 4 vCPUs (AMD EPYC).", "Together these used 28 vCPU-minutes."]}}